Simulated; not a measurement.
{"formula": "C6H12Cl4N2O2Sn", "space_group": "P-1", "property": "band gap under pressure", "method": {"name": "r²SCAN+rVV10, from cells of slightly less and more volume with the shape and atoms relaxed, at 0 K", "program": "dft", "known_error": "In our tests of r²SCAN on nine mostly stiff crystals without moments, the gap's dE/d ln V was on average 1.0 eV from the measured one and its dE/dP 7 meV per GPa, though a soft crystal's error per GPa can be many times that."}, "notes": ["Its molecules, chains or layers are only weakly bound to one another, so the modulus, and any slope per GPa, is rough.", "The slopes leave out spin–orbit coupling, which can change them.", "The remaining notes are on the crystal's structure and ground state.", "In a crystal of molecules, the gap in r²SCAN+rVV10 was typically 35 to 45% narrower than by G₀W₀ in our tests."], "caution": "Some of these results are doubtful; see the notes after them.", "structure": {"cell": {"a": 7.247, "b": 9.042, "c": 10.298, "alpha": 91.74, "beta": 104.95, "gamma": 97.28}, "sites": [["N", "2i", 0.0429, 0.3521, 0.2512], ["N", "2i", 0.3237, 0.0259, 0.6103], ["H", "2i", 0.0125, 0.2397, 0.2522], ["H", "2i", 0.0596, 0.5901, 0.8024], ["H", "2i", 0.2101, 0.0115, 0.6515], ["H", "2i", 0.2482, 0.8801, 0.0369], ["H", "2i", 0.2772, 0.687, 0.0312], ["H", "2i", 0.3069, 0.2099, 0.3714], ["H", "2i", 0.315, 0.9757, 0.5188], ["H", "2i", 0.3331, 0.6968, 0.5849], ["H", "2i", 0.397, 0.3659, 0.4877], ["H", "2i", 0.3954, 0.5332, 0.6671], ["H", "2i", 0.4052, 0.104, 0.8629], ["H", "2i", 0.4315, 0.2779, 0.7965], ["Sn", "2i", 0.1104, 0.7475, 0.2262], ["C", "2i", 0.2195, 0.4191, 0.3042], ["C", "2i", 0.2969, 0.7878, 0.0963], ["C", "2i", 0.3665, 0.328, 0.3811], ["C", "2i", 0.4445, 0.6503, 0.6575], ["C", "2i", 0.5017, 0.8243, 0.1845], ["C", "2i", 0.4862, 0.1046, 0.6789], ["O", "2i", 0.2706, 0.5568, 0.2977], ["O", "2i", 0.3705, 0.8752, 0.3711], ["Cl", "2i", 0.0109, 0.2879, 0.5792], ["Cl", "2i", 0.0192, 0.0081, 0.8022], ["Cl", "2i", 0.1754, 0.3987, 0.9217], ["Cl", "2i", 0.4678, 0.745, 0.8186]], "relaxed_in": "r²SCAN+rVV10", "starting_structure": "a measured one from the Crystallography Open Database"}, "values": {"gap_slope_with_pressure_meV_per_GPa": -38.8, "gap_slope_with_log_volume_eV": 0.42, "least_direct_gap_slope_with_log_volume_eV": 0.19, "hydrostatic_bulk_modulus_GPa": 10.8}, "ground_state": {"method": "r²SCAN+rVV10", "program": "dft", "energy_above_hull_meV_per_atom": 160, "band_gap_eV": 4.31, "band_gap_with_spin_orbit_eV": 4.31, "magnetic_order": "none"}, "notes_on_the_results": {"notes": ["With 2% less and more volume (steps of 0.02 in ln V), and the shape and atoms relaxed, the pressure changes by +0.23 and −0.21 GPa, which is a bulk modulus of 10.8 GPa. Each 1% of volume changes a by 0.28%, b by 0.11% and c by 0.47%, and the angles too.", "The r²SCAN+rVV10 gap changes by −8 meV when squeezed and by +9 meV when stretched, so dE/d ln V is 0.42 eV and dE/dP is −38.8 meV per GPa.", "The least direct gap changes by −3 meV when squeezed and by +5 meV when stretched, so its dE/d ln V is 0.19 eV and its dE/dP is −17.9 meV per GPa.", "A slope of under 1 eV in the volume is within the method's error, so even its sign is unsure."]}, "run_times": {"this_property": ["r²SCAN+rVV10 relaxation in a fixed cell, 11 runs (54 atoms, 72 k-points): from 15 s (1 step) to 3.0 min (9 steps) on 16 vCPUs, summing to 22 min.", "r²SCAN+rVV10 single point with band energies, 3 runs (54 atoms, 18 k-points, bands at 65 k-points): 13 to 93 s each on 16 vCPUs, summing to 2.3 min.", "Together these used 6.4 vCPU-hours."]}}